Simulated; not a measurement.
{"formula": "Mn2GeSe4", "space_group": "I-42m", "property": "lattice thermal conductivity", "of": {"temperature_K": 600}, "method": {"name": "the phonons' Boltzmann equation with three-phonon, four-phonon and isotope scattering but none by spins, and wave-like tunnelling between branches, on forces from r²SCAN+rVV10", "program": "The DFT code, phono3py 4.13 and FourPhonon 1.3, with our own scripts for the force constants", "known_error": "In our test of r²SCAN near 300 K on 44 crystals that are bonded in three dimensions, it lay typically 13% above single crystals' measured values and 50% above polycrystals', and one in ten was off by a factor of 2. None of those was a metal or a magnet, or held hydrogen."}, "notes": ["The crystal is taken as perfectly ordered, and any mixing of its elements on one kind of site, as in a solid solution, would usually lower the conductivity, and greatly if their masses differ widely.", "The conductivity is a mean over directions, for the perfect lattice as it is at 0 K, whether or not that survives to this temperature.", "The force constants were fitted to the forces in 148 randomly displaced supercells, with Born charges found by perturbation theory with PBEsol+U, on the crystal as relaxed in that, with a U of 3.9 eV on Mn.", "The forces are those of the antiferromagnetic state that was calculated, at 0 K. Heat that the spins carry is left out, and so is their scattering of phonons. That scattering would lower the lattice's part, above all where the spins are disordered. In our test at 300 K, MnF₂, MnO and MnTe, and NiO and Fe₂O₃ with a U, came out at 0.7 to 1.4 times their measured conductivities, but Cr₂O₃ at 3.4 times.", "The strongest bonds set the cubic forces' share, which says little of a loosely held atom.", "The carriers' medians are weighted by the heat that each mode carries, and that of the free path needn't be the product of the other two. These medians follow whichever modes still carry the heat, so more scattering can raise them.", "Branches are counted from the lowest at each wavevector.", "The phonons' mesh has 1,694 wavevectors, and a listed mode's share of the heat is that of all its equivalent wavevectors together. The modes nearest Γ also stand for the longer waves that the mesh misses, so their shares, and those of the lowest frequencies, depend on the mesh. The four-phonon rates are sampled at random, so the lifetime and share of a mode that is scattered mostly that way can be far off.", "Tunnelling between branches is in the conductivity, and is left out of the shares of the heat and of the medians.", "The heat capacity and the diffusivity too are the vibrations' alone.", "Wavevectors q are in the reciprocal axes of the conventional cell.", "The remaining notes are on the crystal's structure and ground state.", "Without a U, the gap in r²SCAN+rVV10 of a compound with moments on an open d shell can be several times too narrow.", "r²SCAN+rVV10 can choose the wrong magnetic order, or give one to a crystal that really has none."], "values": {"conductivity_W_per_m_K": 1.6, "conductivity_by_axis_W_per_m_K": {"a": 1.3, "b": 1.3, "c": 2.3}, "isotopically_pure_conductivity_W_per_m_K": 1.6, "conductivity_in_100_nm_grains_W_per_m_K": 1.3, "conductivity_by_axis_within_one_100_nm_grain_W_per_m_K": {"a": 1.0, "b": 1.0, "c": 1.8}, "frequency_below_which_heat_is_carried_in_100_nm_grains_cm-1": {"50%": 37, "90%": 86}, "percent_of_heat_by_the_lowest_three_branches_in_100_nm_grains": 79, "lattice_thermal_diffusivity_mm2_per_s": 1.0, "isochoric_heat_capacity_MJ_per_m3_K": 1.59, "heat_carriers": {"median_free_path_nm": 21, "median_speed_km_per_s": 1.8, "median_lifetime_ps": 11, "percent_of_heat_capacity_that_carries_half_the_heat": 1.3}, "frequency_below_which_heat_is_carried_cm-1": {"50%": 32, "90%": 80}, "percent_of_heat_by_frequency_cm-1": {"0 to 20": 25, "20 to 40": 41, "40 to 60": 18, "60 to 80": 5, "80 to 100": 5, "100 to 120": 0, "over 120": 5}, "percent_of_heat_by_branch": {"1": 35, "2": 30, "3": 19, "4": 2, "5": 1, "6": 3, "7 to 21": 10}, "modes_that_carry_the_most_heat": [{"branch": 3, "at": "q = (1/11, 0, 1/7)", "equivalent_wavevectors": 8, "frequency_cm-1": 25, "speed_km_per_s": 3.5, "lifetime_ps": 20, "percent_of_heat": 2.8}, {"branch": 2, "at": "q = (1/11, 0, 1/7)", "equivalent_wavevectors": 8, "frequency_cm-1": 14, "speed_km_per_s": 2.2, "lifetime_ps": 50, "percent_of_heat": 2.7}, {"branch": 3, "at": "q = (1/11, 0, 0)", "equivalent_wavevectors": 4, "frequency_cm-1": 16, "speed_km_per_s": 3.0, "lifetime_ps": 36, "percent_of_heat": 2.4}, {"branch": 3, "at": "q = (0, 0, 1/7)", "equivalent_wavevectors": 2, "frequency_cm-1": 15, "speed_km_per_s": 3.4, "lifetime_ps": 67, "percent_of_heat": 2.2}, {"branch": 2, "at": "q = (1/11, 0, 0)", "equivalent_wavevectors": 4, "frequency_cm-1": 12, "speed_km_per_s": 2.2, "lifetime_ps": 57, "percent_of_heat": 1.9}, {"branch": 3, "at": "q = (1/11, 1/11, 1/7)", "equivalent_wavevectors": 8, "frequency_cm-1": 31, "speed_km_per_s": 3.4, "lifetime_ps": 15, "percent_of_heat": 1.8}, {"branch": 1, "at": "q = (1/11, 1/11, 1/7)", "equivalent_wavevectors": 8, "frequency_cm-1": 11, "speed_km_per_s": 1.9, "lifetime_ps": 48, "percent_of_heat": 1.8}, {"branch": 1, "at": "q = (1/11, 0, 0)", "equivalent_wavevectors": 4, "frequency_cm-1": 7, "speed_km_per_s": 1.4, "lifetime_ps": 110, "percent_of_heat": 1.7}], "heat_capacity_weighted_anharmonic_linewidth_percent_of_frequency": 3.8, "that_linewidth_without_four_phonon_scattering_percent": 2.3, "cubic_forces_at_classical_thermal_displacements_percent_of_harmonic": 28, "four_phonon_percent_of_heat_carrying_phonons_scattering": 27, "tunnelling_percent_of_conductivity": 8}, "structure": {"cell": {"a": 5.802, "c": 10.651}, "sites": [["Mn", "4d", 0, 0.5, 0.25], ["Ge", "2a", 0, 0, 0], ["Se", "8i", 0.2479, 0.2479, 0.1143]], "relaxed_in": "r²SCAN+rVV10", "starting_structure": "a calculated one from the Alexandria database"}, "ground_state": {"method": "r²SCAN+rVV10", "program": "dft", "energy_above_hull_meV_per_atom": 23, "magnetic_order": "antiferromagnetic"}, "notes_on_the_results": {"notes": ["The conductivity would be 38% higher without four-phonon scattering, and 1% lower in the relaxation-time approximation.", "Our own correction for the longest sound waves, which phono3py's mesh samples poorly, gives 9% of the conductivity.", "The grains' walls are taken to scatter every phonon. The conductivity in grains includes 0.13 W/(m K) of tunnelling, which was calculated again with the walls' scattering added to the modes' widths. The values by axis within one grain include tunnelling.", "Tunnelling isn't calculated again for the mean values without four-phonon scattering and with one isotope of each element, but is held at 0.13 W/(m K).", "By the fitted force constants, the lowest optical mode at Γ is 60 cm⁻¹, with 75% of its kinetic energy on Se and 24% on Mn; and the lowest mode of the waves that double the cell, at q = (1/2, 0, 1/2), is 36 cm⁻¹, with 61% of its kinetic energy on Se, 23% on Mn and 16% on Ge. Under 40 cm⁻¹ the fit can be off by tens of cm⁻¹, and can hide a weak instability. A mode can be low because its atoms are heavy, so these shares needn't show which atom is held most loosely.", "A separate calculation of its harmonic spectrum, by frozen waves, found no imaginary mode at its own wavevectors.", "The remaining notes are on the crystal's structure and ground state.", "Another structure of this formula, a measured one (COD 1536321) in space group Pnma, lies 21 meV per atom below the crystal."]}, "run_times": {"this_property": ["Drawing of randomly displaced supercells: 1 s on 4 vCPUs (AMD EPYC).", "r²SCAN+rVV10 single point, 152 runs (spin-polarised): from 7 s (21 atoms, 9 k-points) to 44 s (35 atoms, 16 k-points) on 16 vCPUs, summing to 44 min.", "PBEsol+U single point, 2 runs (7 atoms, spin-polarised): 9 s (75 k-points) and 15 s (200 k-points) on 4 vCPUs (AMD EPYC).", "PBEsol+U relaxation (7 atoms, 75 k-points, spin-polarised, 6 steps): 17 s on 4 vCPUs (AMD EPYC).", "PBEsol+U single point with band energies, 2 runs (7 atoms, 200 k-points, spin-polarised): 20 s (bands at 38 k-points) and 24 s (bands at 51 k-points) on 4 vCPUs (AMD EPYC).", "PBEsol+U DFPT permittivity and Born charges with their ground state (7 atoms, 75 k-points, further k-points of its own for the field's response, spin-polarised): 44 s on 16 vCPUs (AMD EPYC).", "phono3py and FourPhonon, phonon Boltzmann transport with three-phonon scattering and randomly sampled four-phonon processes, after a fit of force constants to given forces (7 atoms, 1,694 three-phonon q-points): 9.9 min on 16 vCPUs (AMD EPYC).", "Together these used 15 vCPU-hours."]}}